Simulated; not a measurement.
{"formula": "YVF6", "space_group": "Fm-3m", "property": "dielectric response", "method": {"name": "r²SCAN+U (U = 1 eV on V) finite displacements for the vibrations and the Born charges, by forces and Berry phases, and HSE06 perturbation theory for the electronic permittivity, at 0 K, in its magnetic order and averaged over that order's domains", "program": "dft", "known_error": "In our tests of this method on magnetic insulators in which HSE06 gave a value, most of them with a U, the electronic permittivity was typically 5% from the measured one (12 crystals, whose mean errors reached 10%), and the static one typically 7% (15, many measured at room temperature, whose mean errors reached 21%)."}, "notes": ["Perturbation theory here doesn't take r²SCAN with spin, so the electronic permittivity is HSE06's, on the same structure.", "The indices and the reflectance, at normal incidence, hold well below the gap and above the vibrations, and the polarisability is by Clausius and Mossotti's relation.", "Tensors have x along a and y in the plane of a and b, and a Born tensor is that of the atom at its site's listed position, with a row for each direction of the field.", "The listed frequencies are harmonic, at Γ and transverse, with each degenerate set given once, and a negative one is imaginary. Stability away from Γ wasn't calculated.", "The remaining notes are on the crystal's structure and ground state.", "In our tests on five chlorides and bromides, the gap in r²SCAN with a U was up to 1.5 eV too narrow. We have tested no fluoride, whose gap may be several eV too narrow.", "r²SCAN+U can choose the wrong magnetic order, or give one to a crystal that really has none."], "caution": "Some of these results are doubtful; see the notes after them.", "values": {"static_permittivity": 5.44, "electronic_permittivity": 2.02, "ionic_permittivity": 3.42, "refractive_index": 1.42, "principal_refractive_indices": [1.42, 1.42, 1.42], "birefringence": 0.0, "reflectance_below_the_gap": 0.03, "electronic_polarisability_Å3_per_formula_unit": 8.39, "static_permittivity_tensor": [[5.44, 0, 0], [0, 5.44, 0], [0, 0, 5.44]], "electronic_permittivity_tensor": [[2.02, 0, 0], [0, 2.02, 0], [0, 0, 2.02]], "born_charges_e": [{"site": "Y", "mean": 3.94}, {"site": "V", "mean": 3.53}, {"site": "F", "mean": -1.24, "tensor": [[-2.51, 0, 0], [0, -0.61, 0], [0, 0, -0.61]]}], "infrared_active_frequencies_cm-1": [192, 337, 495], "permittivity_that_each_adds": [2.03, 0.02, 1.36], "other_optical_frequencies_cm-1": [-21, 155, 234, 399, 638], "highest_polar_longitudinal_frequency_cm-1": 655}, "structure": {"cell": {"a": 8.222}, "sites": [["Y", "4a", 0, 0, 0], ["V", "4b", 0.5, 0.5, 0.5], ["F", "24e", 0.2641, 0, 0]], "relaxed_in": "r²SCAN+U (U = 1 eV on V)", "starting_structure": "a calculated one from the Open Quantum Materials Database"}, "ground_state": {"method": "r²SCAN+U", "program": "dft", "energy_above_hull_meV_per_atom": 53, "magnetic_order": "ferromagnetic", "kind_of_order_is_decided_in_this_method": false}, "notes_on_the_results": {"notes": ["Those differ slightly, which adds to the error of any difference between the runs, and can by itself fail a check.", "Of the 3.42 that the ions add to the mean permittivity, 2.03 comes from the vibration at 192 cm⁻¹ (kinetic energy 62% F and 37% Y) and 1.36 from that at 495 cm⁻¹ (71% F and 28% V).", "The lowest optical vibration's kinetic energy is 100% F, and the highest one's 100% F.", "The lowest frequency is too near zero to tell whether the crystal would distort, since for such a vibration a real one under 29 cm⁻¹ can't be told from an imaginary one.", "The structure's symmetry forbids piezoelectricity.", "For comparison, the crystal was relaxed again and calculated wholly in PBEsol, with a U of 2.4 eV on V. Its volume there is 0.9% smaller. Its gap on the k-mesh is then 1.66 eV. That gives a mean electronic permittivity of 2.24 and a static one of 5.88, with the lowest vibration at 17 cm⁻¹. That relaxation, and any run in PBEsol with phonons or Berry phases, count in this record's times, but not in its values.", "The remaining notes are on the crystal's structure and ground state.", "The magnetic order is undecided, since the lowest states are too close to rank with confidence.", "The gap depends on the order: in r²SCAN+U and on the same k-points, another state, with opposed spins and no net moment, has a gap that is 0.12 eV wider."]}, "run_times": {"this_property": ["r²SCAN+U finite-difference Γ-point phonons with their ground state (8 atoms, 5×5×5 k-mesh, spin-polarised): 51 s on 16 vCPUs (AMD EPYC).", "r²SCAN+U single point with Berry-phase polarisation, 7 runs (8 atoms, 5×5×5 k-mesh, spin-polarised): 8 to 81 s each on 4 vCPUs, summing to 4.9 min.", "HSE06 single point (8 atoms, 3×3×3 k-mesh, spin-polarised): 17 s on 16 vCPUs (AMD EPYC).", "HSE06 DFPT permittivity and Born charges with their ground state (8 atoms, 3×3×3 k-mesh, further k-points of its own for the field's response, spin-polarised): 72 s on 16 vCPUs (AMD EPYC).", "PBEsol+U single point (8 atoms, 4×4×4 k-mesh, spin-polarised): 6 s on 4 vCPUs (AMD EPYC).", "PBEsol+U search for the lowest filling of the orbitals, 2 runs (8 atoms, 16 k-points, spin-polarised, light settings): 4 to 16 s each on 4 vCPUs (AMD EPYC).", "PBEsol+U single point, 7 runs (8 atoms, spin-polarised): from 6 s to 9 s (both of those: 4×4×4 k-mesh) on 4 vCPUs, summing to 49 s.", "PBEsol+U relaxation (8 atoms, 4×4×4 k-mesh, spin-polarised, 8 steps): 16 s on 4 vCPUs (AMD EPYC).", "PBEsol+U relaxation (8 atoms, 300 k-points, spin-polarised, 2 steps): 12 s on 16 vCPUs (AMD EPYC).", "PBEsol+U single point with band energies, 2 runs (8 atoms, 300 k-points, spin-polarised): 8 s (bands at 69 k-points) and 11 s (bands at 134 k-points) on 16 vCPUs (AMD EPYC).", "PBEsol+U DFPT Γ-point phonons, permittivity and Born charges with their ground state (8 atoms, 5×5×5 k-mesh, further k-points of its own for the field's response, spin-polarised): 81 s on 16 vCPUs (AMD EPYC).", "Together these used 93 vCPU-minutes."]}}